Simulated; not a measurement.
{"formula": "VPd5Au2", "space_group": "Pbam", "property": "electric field gradients and quadrupole couplings", "method": {"name": "r²SCAN", "program": "our DFT code", "known_error": "These runs use our DFT code's usual PAW data, as the ground state did."}, "notes": ["The gradients are for atoms at rest. Vzz is the tensor's principal value of largest size. A coupling is the size of eQVzz/h, for the isotope's tabulated quadrupole moment Q (Stone, IAEA, INDC(NDS)-0833, 2021). A site's number counts its element's sites in the structure's order.", "Spin–orbit coupling is left out, which can move the gradients at and beside Au. In our tests it moved some heavy elements' by next to nothing, and Bi's in Bi₂Se₃ by over half.", "The gradients are those of the magnetic state, whose order, uneven filling of the orbitals or slight distortion can give a site a gradient or an asymmetry that the structure's symmetry forbids. Where it makes a site's atoms differ, the largest is given. An NQR line leaves out the hyperfine field of that order, which would split it.", "The remaining notes are on the crystal's structure and ground state.", "r²SCAN can give a metal moments that are too large, or that the real one lacks, and can choose the wrong order."], "caution": "Some of these results are doubtful; see the notes after them.", "structure": {"cell": {"a": 5.576, "b": 11.126, "c": 3.979}, "sites": [["V", "2a", 0, 0, 0], ["Pd", "2c", 0, 0.5, 0], ["Pd", "4g", 0.0084, 0.2439, 0], ["Pd", "4h", 0.2379, 0.8798, 0.5], ["Au", "4h", 0.2408, 0.6261, 0.5]], "relaxed_in": "r²SCAN", "starting_structure": "a calculated one from the Alexandria database"}, "values": {"sites": {"V": {"Vzz_1e21_V_per_m2": -1.8, "asymmetry": 0.17, "isotope": "51V", "quadrupole_coupling_size_MHz": 2.26, "highest_NQR_line_MHz": 0.482}, "Pd1": {"Vzz_1e21_V_per_m2": 7.03, "asymmetry": 0.16, "isotope": "105Pd", "quadrupole_coupling_size_MHz": 112, "highest_NQR_line_MHz": 33.5}, "Pd2": {"Vzz_1e21_V_per_m2": 4.01, "asymmetry": 0.28, "isotope": "105Pd", "quadrupole_coupling_size_MHz": 63.9, "highest_NQR_line_MHz": 18.9}, "Pd3": {"Vzz_1e21_V_per_m2": -4.37, "asymmetry": 0.14, "isotope": "105Pd", "quadrupole_coupling_size_MHz": 69.8, "highest_NQR_line_MHz": 20.9}, "Au": {"Vzz_1e21_V_per_m2": -6.7, "asymmetry": 0.09, "Vzz_axis": "at 42° to its shortest bond (to Pd)", "isotope": "197Au", "quadrupole_coupling_size_MHz": 88.6, "highest_NQR_line_MHz": 44.4}}}, "ground_state": {"method": "r²SCAN", "program": "our DFT code", "energy_above_hull_meV_per_atom": 7, "magnetic_order": "ferromagnetic"}, "notes_on_the_results": {"notes": ["Among the atoms of Au, Vzz lies along 2 different directions.", "By Löwdin's projections in our DFT code, Au's d orbitals hold 9.67 electrons, and dxy + dx²−y² − (dxz + dyz)/2 − dz² is −0.02, with z along the axis of Vzz. These counts move charge from anions to cations, so they compare only between sites with like neighbours, and to about 0.03 electron. A positive imbalance makes Vzz more positive, but uneven p orbitals, which aren't counted, often outweigh it.", "The gradient at Pd1, Pd2 and Pd3 is what is left of large parts that cancel. In our repeats of gradients over 0.3 × 10²¹ V/m² that passed our other checks, our DFT code's and VASP's sizes differed by over a quarter at 3 of 36 sites of Pd.", "The gradient at Au is less sure than the known error says. Those of linear gold(I) were 11 to 38% too small, and those of square-planar gold(III) up to 1.9 mm/s off, most of all where the measured one is near zero.", "At V, Pd1, Pd2 and Pd3, a coarser mesh of k-points may change the gradient by up to a quarter, or by 0.04 × 10²¹ V/m² where it is small.", "The remaining notes are on the crystal's structure and ground state.", "Another structure of this formula, one built by analogy with a form of NbPd₅Au₂, in space group I4/mmm, lies 7 meV per atom below the crystal."]}, "run_times": {"this_property": ["Our DFT code, r²SCAN single point with electric field gradients (16 atoms, 704 k-points, spin-polarised): 3.2 min on 16 vCPUs (Intel Xeon).", "Our DFT code, r²SCAN single point with electric field gradients on a coarser k-mesh as a check (16 atoms, 378 k-points, spin-polarised): 66 s on 16 vCPUs (Intel Xeon).", "Our DFT code, r²SCAN single point (16 atoms, 400 k-points, spin-polarised): 99 s on 16 vCPUs (Intel Xeon).", "Together these used 96 vCPU-minutes."]}}